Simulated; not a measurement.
{"material": "WN on GaP(001)", "family": "metallic compounds on III–V and II–VI semiconductors", "design": {"semiconductor": "GaP", "face": "(001)", "contact": "WN"}, "name": "WN on GaP(001)", "semiconductor": "GaP", "semiconductor_face": "(001)", "contact": "WN", "contact_structure": "WC type", "contact_space_group": "P-6m2", "spin": "none, so any magnetic order is left out", "terminating_element": null, "segregated_element": null, "method": "Periodic cells of alternating semiconductor and contact, each with two interfaces and its own orientation of the contact, which takes the strain. The learned potential PET-MAD chose each cell's endings and arrangement. Our DFT code then relaxed all but the semiconductor's middle in r²SCAN (PAW, 480 eV). A barrier joins r²SCAN's Fermi level to the bulk's HSE06 band edges through the electrostatic potential in that middle, with spin–orbit coupling in the valence edge. It and the interface energy are means of the cell's two interfaces. The interface energy is against the bulk semiconductor and the strained contact, whose strain energy is the learned potential's, at the chemical potentials given, which are in the middle of any range that is left free, and against the pure element for any added atoms. That with no reservoir has each cell at the potentials that favour it least, of those that the two crystals allow. A relaxation has settled once its forces are under 0.12 eV/Å and the next step promises under 0.03 eV, or once they are under 0.35 eV/Å and two steps have gained under 0.03 eV.", "check_against_measurements": {"summary": "This method failed its comparison with measurements on such contacts. Against 47 published barriers of cleanly laid contacts on III–V crystals, nearly all pure metals and two on an antimony-covered face, it was 0.30 eV off (root mean square), and 0.19 eV too low on average. The difference between two contacts on one crystal was 0.22 eV off, which is worse than the 0.17 eV of predicting none, though the difference between two semiconductors under one metal did beat that. These compounds, the ordered alloys and interface energies are unchecked. So these values are this method's, and aren't known to be a real contact's.", "properties": {}}, "notes": ["every interface is clean and at 0 K; the search lets the outer 3 to 4 Å of each crystal mix, which for a reactive metal can take up most or all of the contact, as that may be only 11 Å thick", "the search is short and can miss the lowest arrangement, and the barriers have no image lowering or band bending", "the k-mesh is shifted to leave out the zone's centre, so states at a band's very edge aren't sampled; a negative barrier means that the Fermi level lies in the band, and its size is rough", "VASP supplied the band edges' small steps from the k-mesh to the true extrema, and the spin–orbit shift"], "caution": "Some of these results are doubtful; see the notes after them.", "electron_barrier_eV": 0.6, "hole_barrier_eV": 1.63, "hse06_band_gap_eV": 2.23, "interface_energy_J_per_m2": -0.86, "interface_energy_with_no_reservoir_J_per_m2": -0.39, "values_are": "means over the cells", "cells_without_a_result": 0, "barrier_standard_error_eV": 0.14, "barrier_standard_error_is": "from the 0.14 eV by which such a contact's cells usually scatter", "chemical_potentials_against_the_elements_eV": {"Ga": -0.53, "P": -0.53, "W": -0.16, "N": -0.16}, "cells": [{"contact_face": "(0001)", "contact_strains_percent": [1.2, -2.6], "area_angstrom2": 104.0, "formula": "Ga63N75P56W60", "electron_barrier_eV": 0.6, "hole_barrier_eV": 1.63, "interface_energy_J_per_m2": -0.86, "k_mesh": [4, 2, 1], "largest_force_eV_per_angstrom": 0.116, "relaxation_settled": true, "thickest_mixed_layer_angstrom": 0.0, "contact_atoms": 135, "contact_atoms_over_3.6_angstrom_from_the_semiconductors": 78, "structure_from_the_learned_potential": {"lattice_angstrom": [[3.854, 7.707, 0.0], [-11.561, 3.854, 0.0], [-3.521, 2.44, 36.248]], "species": ["N", "N", "N", "N", "N", "N", "N", "N", "N", "N", "N", "N", "N", "N", "N", "W", "W", "W", "W", "W", "W", "W", "W", "W", "W", "W", "W", "W", "W", "W", "N", "N", "N", "N", "N", "N", "N", "N", "N", "N", "N", "N", "N", "N", "N", "Ga", "Ga", "Ga", "Ga", "Ga", "Ga", "Ga", "P", "P", "P", "P", "P", "P", "P", "Ga", "Ga", "Ga", "Ga", "Ga", "Ga", "Ga", "P", "P", "P", "P", "P", "P", "P", "Ga", "Ga", "Ga", "Ga", "Ga", "Ga", "Ga", "P", "P", "P", "P", "P", "P", "P", "Ga", "Ga", "Ga", "Ga", "Ga", "Ga", "Ga", "P", "P", "P", "P", "P", "P", "P", "Ga", "Ga", "Ga", "Ga", "Ga", "Ga", "Ga", "P", "P", "P", "P", "P", "P", "P", "Ga", "Ga", "Ga", "Ga", "Ga", "Ga", "Ga", "P", "P", "P", "P", "P", "P", "P", "Ga", "Ga", "Ga", "Ga", "Ga", "Ga", "Ga", "P", "P", "P", "P", "P", "P", "P", "Ga", "Ga", "Ga", "Ga", "Ga", "Ga", "Ga", "P", "P", "P", "P", "P", "P", "P", "Ga", "Ga", "Ga", "Ga", "Ga", "Ga", "Ga", "N", "N", "N", "N", "N", "N", "N", "N", "N", "N", "N", "N", "N", "N", "N", "W", "W", "W", "W", "W", "W", "W", "W", "W", "W", "W", "W", "W", "W", "W", "N", "N", "N", "N", "N", "N", "N", "N", "N", "N", "N", "N", "N", "N", "N", "W", "W", "W", "W", "W", "W", "W", "W", "W", "W", "W", "W", "W", "W", "W", "N", "N", "N", "N", "N", "N", "N", "N", "N", "N", "N", "N", "N", "N", "N", "W", "W", "W", "W", "W", "W", "W", "W", "W", "W", "W", "W", "W", "W", "W"], "cartesian_positions_angstrom": [[-3.704, 5.104, -15.984], [1.962, 5.636, -15.959], [-3.941, 9.975, -15.96], [-6.528, 4.877, -15.961], [-6.767, 9.745, -15.943], [-0.873, 5.378, -15.952], [-9.363, 4.62, -15.943], [-4.984, 2.527, -15.922], [-2.155, 2.776, -15.914], [0.671, 3.038, -15.914], [-0.619, 0.492, -15.91], [0.393, 7.919, -15.898], [-5.241, 7.421, -15.897], [-8.057, 7.154, -15.891], [-2.412, 7.678, -15.881], [-7.893, 3.919, -14.579], [0.601, 4.691, -14.532], [-2.24, 4.407, -14.527], [-5.088, 4.16, -14.524], [-8.143, 8.818, -14.491], [-3.784, 6.724, -14.473], [-10.696, 3.652, -14.48], [-3.526, 1.855, -14.454], [1.861, 7.225, -14.462], [-5.317, 9.06, -14.455], [-2.486, 9.312, -14.425], [-0.715, 2.114, -14.424], [-0.986, 6.965, -14.408], [-6.593, 6.48, -14.409], [-9.426, 6.219, -14.406], [-3.959, 10.061, -13.294], [-3.715, 5.046, -13.304], [-6.789, 9.748, -13.275], [1.937, 5.604, -13.282], [-0.892, 5.265, -13.237], [-6.565, 4.788, -13.245], [0.651, 3.098, -13.23], [-0.631, 0.448, -13.22], [-4.952, 2.6, -13.214], [-8.069, 7.222, -13.203], [0.394, 7.915, -13.2], [-2.21, 2.856, -13.178], [-9.308, 4.55, -13.186], [-5.201, 7.447, -13.164], [-2.474, 7.678, -13.154], [-3.723, 3.611, -11.854], [-7.816, 3.946, -11.829], [-0.199, 4.0, -11.745], [-3.847, 7.615, -11.671], [0.009, 0.073, -11.501], [-7.788, 7.658, -11.41], [0.082, 7.721, -11.371], [-3.865, 9.651, -10.344], [-3.832, 5.658, -10.317], [-7.717, 9.658, -10.233], [-0.025, 2.034, -10.221], [0.032, 5.759, -10.174], [-7.714, 5.719, -10.163], [-3.846, 1.944, -10.14], [-5.719, 9.631, -8.885], [-2.006, 9.647, -8.87], [-5.708, 5.751, -8.876], [-1.983, 5.778, -8.867], [-9.661, 5.805, -8.824], [-1.902, 1.929, -8.792], [1.95, 5.788, -8.779], [-5.765, 7.698, -7.532], [-1.944, 7.709, -7.522], [-9.642, 3.846, -7.512], [-5.786, 3.847, -7.494], [-1.923, 3.87, -7.479], [-9.623, 7.709, -7.461], [1.932, 7.713, -7.458], [0.016, -0.004, -6.109], [-0.002, 3.861, -6.108], [-7.711, 3.858, -6.126], [-7.674, 7.706, -6.122], [-0.025, 7.71, -6.123], [-3.86, 3.851, -6.118], [-3.855, 7.709, -6.128], [0.0, 1.927, -4.769], [0.0, 5.781, -4.769], [-7.708, 5.781, -4.769], [-7.708, 9.634, -4.769], [-3.854, 1.927, -4.769], [-3.854, 5.781, -4.769], [-3.854, 9.634, -4.769], [-5.781, 9.634, -3.406], [-9.634, 5.781, -3.406], [-1.927, 9.634, -3.406], [-5.781, 5.781, -3.406], [1.927, 5.781, -3.406], [-1.927, 1.927, -3.406], [-1.927, 5.781, -3.406], [-9.634, 3.854, -2.044], [1.927, 3.854, -2.044], [-5.781, 3.854, -2.044], [-5.781, 7.708, -2.044], [1.927, 7.708, -2.044], [-1.927, 3.854, -2.044], [-1.927, 7.708, -2.044], [-3.854, 7.708, -0.681], [-7.708, 3.854, -0.681], [0.0, 7.708, -0.681], [-3.854, 3.854, -0.681], [-7.708, 7.708, -0.681], [3.854, 7.708, -0.681], [0.0, 3.854, -0.681], [-3.854, 9.634, 0.681], [-7.708, 5.781, 0.681], [-3.854, 1.927, 0.681], [-3.854, 5.781, 0.681], [-7.708, 9.634, 0.681], [0.0, 1.927, 0.681], [0.0, 5.781, 0.681], [-1.927, 5.781, 2.044], [-1.927, 9.634, 2.044], [1.927, 5.781, 2.044], [-1.927, 1.927, 2.044], [-5.781, 5.781, 2.044], [-5.781, 9.634, 2.044], [-9.634, 5.781, 2.044], [-1.927, 7.708, 3.406], [-5.781, 3.854, 3.406], [1.927, 7.708, 3.406], [-1.927, 3.854, 3.406], [-5.781, 7.708, 3.406], [-9.634, 3.854, 3.406], [1.927, 3.854, 3.406], [0.0, 3.854, 4.769], [0.0, 7.708, 4.769], [-7.708, 7.708, 4.769], [3.854, 7.708, 4.769], [-3.854, 3.854, 4.769], [-3.854, 7.708, 4.769], [-7.708, 3.854, 4.769], [-0.002, 5.78, 6.123], [-3.844, 1.934, 6.174], [-7.709, 9.638, 6.113], [-0.013, 1.917, 6.176], [-3.856, 5.776, 6.114], [-3.798, 9.646, 6.143], [-7.763, 5.767, 6.142], [-5.806, 5.726, 7.408], [-5.756, 9.701, 7.406], [1.929, 5.792, 7.463], [-1.933, 5.77, 7.462], [-5.747, 2.0, 7.568], [-9.666, 5.706, 7.567], [-1.93, 1.926, 7.57], [-5.784, 7.715, 8.68], [1.901, 3.874, 8.862], [-1.9, 7.684, 8.871], [1.874, 7.646, 8.905], [-1.872, 3.909, 8.898], [-5.753, 3.965, 8.946], [-9.656, 3.747, 8.947], [-3.906, 7.674, 10.013], [-7.662, 7.725, 10.02], [-3.759, 4.129, 10.327], [-7.805, 11.255, 10.337], [-7.698, 3.848, 10.347], [-0.022, 7.464, 10.426], [0.026, 4.033, 10.433], [-0.008, 5.75, 11.709], [2.893, 6.068, 11.792], [-2.903, 5.447, 11.809], [-7.004, 2.699, 11.825], [-4.347, 7.805, 11.826], [-8.451, 4.955, 11.841], [-4.101, 2.961, 11.84], [-7.244, 7.552, 11.831], [-1.246, 3.19, 11.853], [1.462, 3.44, 11.859], [0.22, 0.843, 11.875], [-1.489, 8.052, 11.881], [-5.943, 10.126, 11.884], [1.211, 8.302, 11.899], [-5.658, 5.224, 11.91], [-5.485, 1.998, 13.033], [1.46, 5.092, 13.04], [-1.385, 4.821, 13.057], [-8.594, 6.606, 13.057], [-2.654, 2.25, 13.07], [-5.742, 6.861, 13.063], [-2.894, 7.112, 13.067], [-4.467, 9.448, 13.081], [-9.846, 4.033, 13.101], [-7.279, 9.199, 13.096], [2.715, 7.636, 13.124], [0.162, 2.494, 13.121], [-7.008, 4.314, 13.147], [-4.209, 4.57, 13.156], [-0.091, 7.374, 13.175], [-4.372, 7.802, 14.516], [-7.211, 7.544, 14.52], [-0.005, 5.734, 14.532], [-4.123, 2.917, 14.543], [1.534, 3.458, 14.535], [-6.939, 2.664, 14.541], [-1.303, 3.197, 14.541], [2.806, 6.012, 14.543], [-2.824, 5.51, 14.548], [-1.558, 8.078, 14.562], [-8.494, 4.996, 14.557], [-5.914, 10.125, 14.56], [0.243, 0.86, 14.569], [1.263, 8.334, 14.581], [-5.662, 5.263, 14.59], [-1.365, 4.823, 15.989], [-0.088, 7.382, 16.014], [-2.913, 7.134, 15.976], [-5.735, 6.893, 15.975], [-2.656, 2.259, 15.989], [-5.479, 1.997, 15.982], [-4.444, 9.437, 15.985], [-7.282, 9.18, 15.978], [1.458, 5.08, 15.985], [-4.186, 4.56, 16.012], [-7.025, 4.302, 16.006], [-9.844, 4.052, 16.003], [2.739, 7.64, 16.01], [-8.559, 6.622, 15.972], [0.174, 2.51, 15.976], [-1.299, 3.19, 17.426], [-0.015, 5.757, 17.442], [-2.842, 5.498, 17.438], [-5.669, 5.239, 17.441], [1.266, 8.325, 17.447], [-1.556, 8.068, 17.443], [-4.381, 7.814, 17.427], [-7.208, 7.557, 17.423], [1.523, 3.445, 17.419], [-4.129, 2.933, 17.439], [-6.956, 2.671, 17.435], [-5.926, 10.117, 17.433], [2.814, 6.009, 17.44], [-8.49, 4.983, 17.436], [0.243, 0.876, 17.435], [-1.373, 4.828, 18.894], [-0.078, 7.375, 18.893], [-2.919, 7.122, 18.862], [-5.738, 6.869, 18.855], [-2.671, 2.259, 18.876], [-5.493, 2.01, 18.882], [-4.467, 9.453, 18.894], [-7.284, 9.197, 18.88], [1.445, 5.087, 18.89], [-4.199, 4.554, 18.903], [-7.03, 4.287, 18.898], [-9.844, 4.03, 18.891], [2.74, 7.632, 18.889], [-8.576, 6.611, 18.851], [0.162, 2.51, 18.851]]}, "structure_relaxed_in_r2scan": {"lattice_angstrom": [[3.854, 7.707, 0.0], [-11.561, 3.854, 0.0], [-3.49, 2.49, 36.225]], "species": ["N", "N", "N", "N", "N", "N", "N", "N", "N", "N", "N", "N", "N", "N", "N", "W", "W", "W", "W", "W", "W", "W", "W", "W", "W", "W", "W", "W", "W", "W", "N", "N", "N", "N", "N", "N", "N", "N", "N", "N", "N", "N", "N", "N", "N", "Ga", "Ga", "Ga", "Ga", "Ga", "Ga", "Ga", "P", "P", "P", "P", "P", "P", "P", "Ga", "Ga", "Ga", "Ga", "Ga", "Ga", "Ga", "P", "P", "P", "P", "P", "P", "P", "Ga", "Ga", "Ga", "Ga", "Ga", "Ga", "Ga", "P", "P", "P", "P", "P", "P", "P", "Ga", "Ga", "Ga", "Ga", "Ga", "Ga", "Ga", "P", "P", "P", "P", "P", "P", "P", "Ga", "Ga", "Ga", "Ga", "Ga", "Ga", "Ga", "P", "P", "P", "P", "P", "P", "P", "Ga", "Ga", "Ga", "Ga", "Ga", "Ga", "Ga", "P", "P", "P", "P", "P", "P", "P", "Ga", "Ga", "Ga", "Ga", "Ga", "Ga", "Ga", "P", "P", "P", "P", "P", "P", "P", "Ga", "Ga", "Ga", "Ga", "Ga", "Ga", "Ga", "P", "P", "P", "P", "P", "P", "P", "Ga", "Ga", "Ga", "Ga", "Ga", "Ga", "Ga", "N", "N", "N", "N", "N", "N", "N", "N", "N", "N", "N", "N", "N", "N", "N", "W", "W", "W", "W", "W", "W", "W", "W", "W", "W", "W", "W", "W", "W", "W", "N", "N", "N", "N", "N", "N", "N", "N", "N", "N", "N", "N", "N", "N", "N", "W", "W", "W", "W", "W", "W", "W", "W", "W", "W", "W", "W", "W", "W", "W", "N", "N", "N", "N", "N", "N", "N", "N", "N", "N", "N", "N", "N", "N", "N", "W", "W", "W", "W", "W", "W", "W", "W", "W", "W", "W", "W", "W", "W", "W"], "cartesian_positions_angstrom": [[-3.705, 5.098, -15.937], [1.979, 5.628, -15.898], [-3.934, 9.948, -15.91], [-6.534, 4.867, -15.917], [-6.762, 9.73, -15.9], [-0.881, 5.37, -15.897], [-9.379, 4.593, -15.858], [-4.991, 2.505, -15.888], [-2.164, 2.753, -15.877], [0.659, 3.012, -15.843], [-0.618, 0.481, -15.817], [0.392, 7.892, -15.853], [-5.232, 7.407, -15.826], [-8.064, 7.148, -15.853], [-2.394, 7.663, -15.753], [-7.889, 3.904, -14.569], [0.61, 4.677, -14.526], [-2.239, 4.397, -14.521], [-5.086, 4.145, -14.524], [-8.132, 8.809, -14.476], [-3.781, 6.704, -14.45], [-10.696, 3.632, -14.446], [-3.524, 1.838, -14.451], [1.87, 7.211, -14.439], [-5.312, 9.041, -14.442], [-2.475, 9.3, -14.386], [-0.712, 2.099, -14.391], [-0.975, 6.946, -14.37], [-6.584, 6.466, -14.407], [-9.436, 6.199, -14.375], [-3.955, 10.04, -13.266], [-3.711, 5.018, -13.289], [-6.773, 9.714, -13.247], [1.952, 5.592, -13.261], [-0.883, 5.246, -13.22], [-6.553, 4.781, -13.232], [0.661, 3.088, -13.196], [-0.629, 0.439, -13.183], [-4.946, 2.593, -13.192], [-8.063, 7.201, -13.199], [0.413, 7.907, -13.181], [-2.209, 2.847, -13.163], [-9.302, 4.541, -13.159], [-5.2, 7.438, -13.134], [-2.46, 7.666, -13.104], [-3.722, 3.605, -11.871], [-7.814, 3.913, -11.849], [-0.163, 4.021, -11.741], [-3.847, 7.617, -11.663], [-0.071, 0.102, -11.448], [-7.75, 7.673, -11.439], [0.096, 7.738, -11.365], [-3.863, 9.653, -10.342], [-3.834, 5.657, -10.319], [-7.712, 9.666, -10.244], [-0.04, 2.062, -10.209], [0.036, 5.769, -10.182], [-7.705, 5.717, -10.204], [-3.848, 1.963, -10.149], [-5.723, 9.633, -8.892], [-2.0, 9.645, -8.879], [-5.722, 5.754, -8.894], [-1.979, 5.782, -8.878], [-9.645, 5.807, -8.856], [-1.918, 1.933, -8.794], [1.955, 5.787, -8.801], [-5.774, 7.699, -7.529], [-1.937, 7.712, -7.516], [-9.642, 3.854, -7.518], [-5.786, 3.851, -7.499], [-1.928, 3.876, -7.476], [-9.623, 7.708, -7.47], [1.931, 7.711, -7.46], [0.015, -0.003, -6.123], [-0.002, 3.859, -6.122], [-7.712, 3.858, -6.139], [-7.682, 7.706, -6.133], [-0.02, 7.708, -6.131], [-3.864, 3.852, -6.128], [-3.858, 7.708, -6.141], [0.0, 1.927, -4.769], [0.0, 5.781, -4.769], [-7.708, 5.781, -4.769], [-7.708, 9.634, -4.769], [-3.854, 1.927, -4.769], [-3.854, 5.781, -4.769], [-3.854, 9.634, -4.769], [-5.781, 9.634, -3.406], [-9.634, 5.781, -3.406], [-1.927, 9.634, -3.406], [-5.781, 5.781, -3.406], [1.927, 5.781, -3.406], [-1.927, 1.927, -3.406], [-1.927, 5.781, -3.406], [-9.634, 3.854, -2.044], [1.927, 3.854, -2.044], [-5.781, 3.854, -2.044], [-5.781, 7.708, -2.044], [1.927, 7.708, -2.044], [-1.927, 3.854, -2.044], [-1.927, 7.708, -2.044], [-3.854, 7.708, -0.681], [-7.708, 3.854, -0.681], [0.0, 7.708, -0.681], [-3.854, 3.854, -0.681], [-7.708, 7.708, -0.681], [3.854, 7.708, -0.681], [0.0, 3.854, -0.681], [-3.854, 9.634, 0.681], [-7.708, 5.781, 0.681], [-3.854, 1.927, 0.681], [-3.854, 5.781, 0.681], [-7.708, 9.634, 0.681], [0.0, 1.927, 0.681], [0.0, 5.781, 0.681], [-1.927, 5.781, 2.044], [-1.927, 9.634, 2.044], [1.927, 5.781, 2.044], [-1.927, 1.927, 2.044], [-5.781, 5.781, 2.044], [-5.781, 9.634, 2.044], [-9.634, 5.781, 2.044], [-1.927, 7.708, 3.406], [-5.781, 3.854, 3.406], [1.927, 7.708, 3.406], [-1.927, 3.854, 3.406], [-5.781, 7.708, 3.406], [-9.634, 3.854, 3.406], [1.927, 3.854, 3.406], [0.0, 3.854, 4.769], [0.0, 7.708, 4.769], [-7.708, 7.708, 4.769], [3.854, 7.708, 4.769], [-3.854, 3.854, 4.769], [-3.854, 7.708, 4.769], [-7.708, 3.854, 4.769], [0.004, 5.78, 6.116], [-3.845, 1.934, 6.166], [-7.706, 9.638, 6.105], [-0.016, 1.917, 6.164], [-3.856, 5.776, 6.105], [-3.799, 9.646, 6.138], [-7.76, 5.767, 6.129], [-5.808, 5.715, 7.411], [-5.758, 9.695, 7.413], [1.937, 5.792, 7.468], [-1.931, 5.768, 7.458], [-5.748, 1.992, 7.578], [-9.666, 5.709, 7.559], [-1.931, 1.924, 7.572], [-5.786, 7.702, 8.668], [1.892, 3.868, 8.857], [-1.892, 7.675, 8.865], [1.873, 7.653, 8.906], [-1.869, 3.909, 8.888], [-5.754, 3.961, 8.961], [-9.665, 3.751, 8.944], [-3.91, 7.616, 10.001], [-7.662, 7.723, 10.006], [-3.745, 4.166, 10.316], [-7.806, 11.264, 10.332], [-7.714, 3.853, 10.34], [-0.026, 7.497, 10.424], [0.026, 4.029, 10.425], [0.007, 5.753, 11.646], [2.904, 6.084, 11.756], [-2.896, 5.465, 11.753], [-6.99, 2.726, 11.8], [-4.357, 7.831, 11.787], [-8.449, 4.969, 11.81], [-4.09, 2.974, 11.801], [-7.228, 7.576, 11.801], [-1.231, 3.203, 11.821], [1.47, 3.457, 11.83], [0.238, 0.859, 11.842], [-1.486, 8.083, 11.833], [-5.927, 10.147, 11.863], [1.226, 8.328, 11.856], [-5.657, 5.25, 11.879], [-5.476, 2.013, 13.007], [1.478, 5.112, 13.006], [-1.37, 4.839, 13.039], [-8.59, 6.622, 13.022], [-2.64, 2.265, 13.029], [-5.736, 6.874, 13.046], [-2.891, 7.127, 12.997], [-4.456, 9.465, 13.057], [-9.841, 4.05, 13.091], [-7.268, 9.214, 13.06], [2.719, 7.658, 13.1], [0.17, 2.499, 13.088], [-6.998, 4.339, 13.121], [-4.207, 4.588, 13.121], [-0.085, 7.394, 13.136], [-4.36, 7.817, 14.427], [-7.208, 7.569, 14.442], [0.014, 5.751, 14.438], [-4.11, 2.933, 14.458], [1.543, 3.469, 14.479], [-6.926, 2.681, 14.464], [-1.291, 3.216, 14.474], [2.807, 6.026, 14.474], [-2.81, 5.535, 14.427], [-1.561, 8.082, 14.498], [-8.483, 5.017, 14.492], [-5.911, 10.133, 14.509], [0.243, 0.883, 14.512], [1.263, 8.349, 14.518], [-5.655, 5.28, 14.541], [-1.455, 4.83, 16.052], [-0.122, 7.395, 15.989], [-2.908, 7.104, 15.863], [-5.76, 6.911, 15.977], [-2.65, 2.271, 15.916], [-5.51, 2.002, 15.948], [-4.422, 9.443, 15.956], [-7.328, 9.16, 15.918], [1.458, 5.099, 15.941], [-4.131, 4.625, 15.999], [-7.072, 4.299, 15.986], [-9.852, 4.092, 15.987], [2.731, 7.654, 16.003], [-8.529, 6.64, 15.941], [0.153, 2.546, 15.922], [-1.308, 3.219, 17.472], [-0.028, 5.765, 17.382], [-2.856, 5.494, 17.554], [-5.662, 5.267, 17.419], [1.254, 8.358, 17.385], [-1.535, 8.122, 17.489], [-4.355, 7.828, 17.365], [-7.207, 7.571, 17.414], [1.519, 3.49, 17.424], [-4.127, 2.941, 17.329], [-6.977, 2.69, 17.407], [-5.936, 10.134, 17.346], [2.832, 6.045, 17.439], [-8.503, 5.012, 17.426], [0.24, 0.907, 17.372], [-1.363, 4.831, 18.956], [-0.066, 7.391, 18.885], [-2.923, 7.17, 18.816], [-5.722, 6.882, 18.864], [-2.725, 2.288, 18.833], [-5.433, 2.044, 18.884], [-4.542, 9.48, 18.892], [-7.219, 9.259, 18.836], [1.42, 5.105, 18.863], [-4.197, 4.533, 18.92], [-7.032, 4.322, 18.867], [-9.832, 3.982, 18.923], [2.758, 7.662, 18.89], [-8.588, 6.648, 18.843], [0.183, 2.52, 18.818]]}}], "notes_on_the_results": {"notes": ["a negative interface energy may mean that the two crystals gain by reacting, or may come from where a free chemical potential was put in its range. The barrier is that of the arrangements found, and another search could give a different one", "the search could add or remove atoms at the chemical potentials given, as if from a reservoir, and the interface energy includes what that gained; had the two crystals been their only source, with pure elements left over, the same cells would give −0.39 J/m², or less if those elements reacted in turn"]}, "run_times": ["structure search with the learned potential PET-MAD, 8 runs (147 to 254 atoms): 890 to 1,940 s each on 16 vCPUs (AMD EPYC, Intel Xeon).", "r²SCAN relaxation in our DFT code (254 atoms): 1,054 s on 16 vCPUs (AMD EPYC).", "r²SCAN single point in our DFT code (254 atoms): 587 s on 60 vCPUs (Intel Xeon)."]}